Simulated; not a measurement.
{"step": "H in the O vacancy + H on a nearby anion → the vacancy + H₂, in a cell of charge +2", "site": "a vacancy of O", "place": "1.2 Å into the amorphous In₃GaZn₂O₈ from interface 1, amorphous In₃GaZn₂O₈ under amorphous HfO₂", "stack": "amorphous HfO₂ on amorphous In₃GaZn₂O₈", "series": ["the reactions of one O vacancy (at O213, a vacancy of O) in a stack of amorphous HfO₂ on amorphous In₃GaZn₂O₈, by the reagent", "the step H in the O vacancy + H on a nearby anion → the vacancy + H₂, in a cell of charge +2, at the O vacancy of amorphous In₃GaZn₂O₈ in a stack of amorphous HfO₂ on amorphous In₃GaZn₂O₈, by its depth at interface 1, amorphous In₃GaZn₂O₈ under amorphous HfO₂", "H in the O vacancy + H on a nearby anion → the vacancy + H₂, in a cell of charge +2, at the vacancy that O213 leaves in a stack of amorphous HfO₂ on amorphous InGa₃Zn₂O₈, and in stacks made from the same glass, by the channel's share of In among In and Ga"], "model": "The clean cell has 260 atoms and is 11.0 × 11.0 Å in the plane. It repeats 14 Å of amorphous In₃GaZn₂O₈ and 12 Å of amorphous HfO₂, with no vacuum. The periodic stack has 14 Å of amorphous In₃GaZn₂O₈ and 12 Å of amorphous HfO₂, with two abrupt interfaces and no hydrogen. Both glasses were melted and quenched together, with walls to keep their cations from mixing, on the learned potential NEP89, and then annealed on the learned potential PET-MAD, while a restraint kept the layers from polarising along the normal. This one was chosen from 8 that r²SCAN relaxed, by their energies, gaps, built-in fields and odd coordinations. It was quenched as InGaZnO₄, and In then replaced half of the Ga, evenly in depth and on the sites with more neighbours. r²SCAN aged it by keeping whichever of 812 local disturbances lowered it, and relaxed its atoms and its period at a fixed area. The glass rearranged on that replacement, with atoms moving by up to 2.3 Å, so a site may have other neighbours than in the InGaZnO₄ stack. The disorder of so small a cell leaves a built-in field of about 0.4 V/nm in the amorphous In₃GaZn₂O₈, in r²SCAN. It is one model of many possible local structures.", "method": "Plane-wave PAW DFT in our DFT code, with waves that fade out about a cutoff of 510 eV and end at 561, the one k-point (¼, ¼, ¼) and 0.01 eV of Gaussian smearing. A model of springs sketched routes for this step, with its possible partners and the sides from which they meet. A learned potential followed those, and proposed 4 routes. The meta-GGA r²SCAN took a single point at each one's top, and relaxed the ends of each, with all atoms free in a fixed lattice. It ran a climbing-image nudged elastic band of five inner images on 2 of them, and the one with about the lowest top is given, with a preference for the named bonds and for low ends. The screened hybrid HSE06 then relaxed that route's ends and band again. The values in the double range-separated hybrid HISS are single points on HSE06's structures. A charge's periodic images are removed by this study's own solution of Komsa and Pasquarello's model for layered dielectrics. A band edge is the bulk's in the same functional, lined up by the potential in its layer. Every functional's start, top and end were solved with a search for lower electronic states. This is one step at one site of one model, and another mechanism can be lower. The energies have no vibrations, tunnelling or temperature.", "known_errors": "Against 10 measured activation energies of H₂'s reaction with dangling bonds and of the H's loss, with zero-point terms, HSE06 was 0.35 eV off on average (16% of their size). That missed our marks, but beat predicting no change between like cases. The others' mean misses were: HISS 0.36 eV (17%), r²SCAN 0.39 eV (18%). At the Si and Ge of a channel, its barriers counted from H₂ in the gas were on average 0.33 eV too low (21%), and its energies to free an H atom 0.48 eV too high (18%). Some of the measured barriers count from H₂ dissolved in the oxide, which could move that first error by 0.1 eV (6%) either way. Those are all in Si, SiGe, SiC or SiO₂, and no other material's, passivant's or step's energy was checked. In 162 cases drawn at random, a wider search from another seed found a top over 0.1 eV lower in r²SCAN for 11, by up to 1.05 eV (65% of its barrier). In 124 cases, VASP's r²SCAN barrier on the same structures differed by 0.01 eV on average (0.9%).", "notes": ["In HSE06 and r²SCAN the end's H₂ is stretched, so it is bound to the site and not free.", "In HSE06 the end lies under 0.03 eV below the top, and so is hardly a minimum.", "The two paths differ in whether Zn42–O218 changes, so some of the functionals' spread may come from that."], "conventions": "The reaction energy is the end's less the start's. Each is this route's own local minimum, with the reactants or the products side by side, and their lowest form can lie well under it. Atoms keep their numbers in the clean stack, but for added ones and the site's own H, which follow those, and z runs across the layers. Each near atom is given in one periodic image, so a bond may cross the cell's edge. An IAO charge is an atom's charge in our DFT code's intrinsic atomic orbitals. This thin cell's gap is wider than the bulk's, so it can hold a carrier on atoms that it would leave in a thick layer.", "bonds_in_HSE06": {"broken": ["In33–H261", "O109–H262"], "formed": ["Ga20–O82", "In33–H262", "Zn42–O218", "H261–H262"]}, "barrier_eV": {"HSE06": 2.57, "HISS": 2.74, "r²SCAN": 2.41}, "reverse_barrier_eV": {"HSE06": 0.03, "HISS": 0.04, "r²SCAN": 0.04}, "reaction_energy_eV": {"HSE06": 2.54, "HISS": 2.7, "r²SCAN": 2.37}, "agreement_of_the_functionals": {"spread_of_the_barrier": "0.33 eV, or 13% of HSE06's barrier", "all_give_the_reaction_energy_one_sign": true}, "paths": {"HSE06": {"distance_along_it_angstrom": [0.0, 0.72, 1.52, 2.32, 3.09, 3.8, 4.27], "uncorrected_energy_eV": [0.0, 0.3, 0.71, 0.99, 1.5, 2.53, 2.51], "lengths_angstrom": {"Ga20–O82": [3.15, 3.27, 2.99, 2.76, 2.6, 2.38, 2.15], "In21–H261": [2.34, 2.29, 2.51, 2.69, 2.71, 2.61, 2.59], "In33–H261": [1.77, 1.78, 1.77, 1.76, 1.76, 2.0, 2.18], "In33–H262": [4.46, 3.97, 3.33, 2.7, 2.34, 2.12, 2.1], "Zn42–O218": [2.59, 2.78, 2.74, 2.68, 2.57, 2.36, 2.23], "O82–H262": [1.67, 1.03, 0.97, 0.97, 0.98, 1.64, 2.0], "O109–H262": [0.99, 1.54, 2.07, 2.72, 3.25, 3.5, 3.53], "Hf161–H261": [2.69, 2.75, 2.57, 2.56, 2.85, 3.0, 2.83], "H261–H262": [3.62, 3.18, 2.8, 2.21, 1.5, 0.82, 0.78]}}, "r²SCAN": {"distance_along_it_angstrom": [0.0, 0.65, 1.47, 2.23, 3.03, 3.76, 4.3], "uncorrected_energy_eV": [0.0, 0.27, 0.67, 0.94, 1.46, 2.37, 2.33], "lengths_angstrom": {"Ga20–O82": [3.12, 3.29, 2.99, 2.78, 2.62, 2.38, 2.15], "In21–H261": [2.23, 2.19, 2.4, 2.58, 2.65, 2.58, 2.55], "In33–H261": [1.78, 1.79, 1.78, 1.76, 1.76, 2.0, 2.18], "In33–H262": [4.43, 4.01, 3.37, 2.76, 2.38, 2.13, 2.1], "O82–H262": [1.68, 1.05, 0.98, 0.98, 0.98, 1.63, 2.06], "O109–H262": [0.99, 1.48, 2.01, 2.63, 3.17, 3.45, 3.49], "Hf161–H261": [2.77, 2.82, 2.63, 2.58, 2.86, 3.0, 2.8], "H261–H262": [3.55, 3.18, 2.8, 2.29, 1.54, 0.83, 0.78]}}}, "hydrogen's_vibrations_in_r²SCAN": {"moving_atoms_with_all_others_held": ["H261", "H262"], "harmonic_modes_per_cm": {"start": [609, 663, 930, 1100, 1527, 3037], "top": ["93i", 476, 905, 975, 1277, 2966], "end": [297, 437, 512, 680, 1040, 3815]}, "zero_point_energy_to_add_eV": {"barrier": {"H": -0.079, "D": -0.056}, "reverse_barrier": {"H": -0.011, "D": -0.008}, "reaction_energy": {"H": -0.067, "D": -0.048}}}, "rates": {"about": "Estimates as (kT/h) exp(−barrier/kT), with any zero-point term above, and with no entropy or tunnelling. They are for atoms that already lie as at that end, so the supply of a reactant isn't in them. A barrier under 0.15 eV has none, nor has a path with no top between its ends, or an end that is held or that lies over a dip. The isotope ratio is from the harmonic partition functions of the modes above. An error of 0.1 eV is a factor of 18 at 125 °C, and of 6 at 400 °C.", "forward at 125 °C": {"log10_per_second": {"HSE06": -18.6, "HISS": -20.8, "r²SCAN": -16.6}, "spread_in_decades": 4.2, "rate_over_that_with_D_for_every_moving_H": 2.0}, "forward at 400 °C": {"log10_per_second": {"HSE06": -5.5, "HISS": -6.8, "r²SCAN": -4.3}, "spread_in_decades": 2.5, "rate_over_that_with_D_for_every_moving_H": 1.7}}, "electrons_in_HSE06": {"gap of amorphous In₃GaZn₂O₈, eV": 2.26, "start": {"iao_charges": {"H261": -0.19, "H262": 0.35, "In33": 1.01, "In21": 1.19, "Hf161": 1.58, "O82": -0.98}, "localised orbitals over the valence edge of amorphous In₃GaZn₂O₈": [{"eV": 3.75, "spin": "both", "filling": 0.0, "largest_shares": {"In21": 0.14, "H261": 0.09, "O85": 0.05, "O82": 0.05}}]}, "top": {"iao_charges": {"H261": -0.04, "H262": 0.14, "In33": 1.17, "In21": 1.22, "Hf161": 1.57, "O82": -0.94}, "localised orbitals over the valence edge of amorphous In₃GaZn₂O₈": [{"eV": 3.43, "spin": "both", "filling": 0.0, "largest_shares": {"In21": 0.11, "In33": 0.07, "H261": 0.07, "O85": 0.05}}]}, "end": {"iao_charges": {"H261": 0.04, "H262": 0.07, "In33": 1.18, "In21": 1.21, "Hf161": 1.56, "O82": -0.93}, "localised orbitals over the valence edge of amorphous In₃GaZn₂O₈": [{"eV": 3.34, "spin": "both", "filling": 0.0, "largest_shares": {"In33": 0.14, "H261": 0.1, "In21": 0.09, "H262": 0.07}}]}}, "ends_in_HSE06": {"start": [{"atom": "H261", "bonds_angstrom": {"In33": 1.769}}, {"atom": "H262", "bonds_angstrom": {"O109": 0.99}}, {"atom": "In33", "bonds_angstrom": {"H261": 1.769, "O209": 2.05, "O79": 2.124, "O114": 2.191, "O197": 2.223}}, {"atom": "In21", "bonds_angstrom": {"O85": 1.986, "O82": 2.052, "O227": 2.072, "O237": 2.104}, "bond_angles_degrees": [81.4, 91.2, 97.7, 101.4, 103.6, 155.0]}, {"atom": "Hf161", "bonds_angstrom": {"O210": 1.982, "O76": 2.015, "O72": 2.038, "O229": 2.122, "O104": 2.175}}, {"atom": "O82", "bonds_angstrom": {"Zn58": 1.947, "In21": 2.052, "In15": 2.135}, "bond_angles_degrees": [96.6, 103.8, 146.5]}], "end": [{"atom": "H261", "bonds_angstrom": {"H262": 0.777}}, {"atom": "H262", "bonds_angstrom": {"H261": 0.777, "In33": 2.097}, "bond_angles_degrees": [85.4]}, {"atom": "In33", "bonds_angstrom": {"O209": 2.012, "O79": 2.093, "H262": 2.097, "O197": 2.099, "O114": 2.116}}, {"atom": "In21", "bonds_angstrom": {"O85": 1.965, "O237": 2.03, "O227": 2.033, "O82": 2.093}, "bond_angles_degrees": [83.0, 87.8, 99.3, 108.1, 108.5, 157.9]}, {"atom": "Hf161", "bonds_angstrom": {"O210": 1.972, "O72": 2.008, "O76": 2.026, "O229": 2.119, "O104": 2.153}}, {"atom": "O82", "bonds_angstrom": {"Zn58": 2.003, "In21": 2.093, "Ga20": 2.154, "In15": 2.22}, "bond_angles_degrees": [93.1, 95.0, 96.6, 98.7, 104.8, 154.5]}]}, "near_atoms_in_HSE06_angstrom": {"start": {"H262": [1.99, -0.22, 1.79], "H261": [-1.2, 0.08, 0.11], "O82": [1.55, -0.71, 0.25], "In33": [-0.9, 0.94, -1.4], "In21": [-0.07, -1.94, 0.5], "O259": [1.47, 2.05, 0.51], "Zn60": [0.34, 1.42, 1.98], "Zn58": [2.35, 0.75, -0.76], "O72": [-1.38, 0.89, 2.43], "O79": [1.03, 1.5, -2.11], "O197": [-0.37, -0.6, -2.92], "Ga20": [1.03, -1.87, -2.62], "O114": [-0.89, 3.08, -0.92], "O227": [-0.14, -2.9, -1.34], "O251": [-2.75, -1.49, -1.45], "O109": [2.03, 0.25, 2.66], "O85": [-1.6, -2.73, 1.49], "Hf161": [-3.24, 1.02, 1.59], "In15": [3.02, -2.26, 0.15], "O237": [1.42, -3.25, 1.18], "O209": [-2.13, 1.58, -2.91], "O104": [-4.01, 1.32, -0.42], "O218": [2.72, -2.24, -1.88], "Hf147": [2.88, 2.55, 2.0], "O76": [-4.19, -0.67, 1.04], "In30": [0.9, 0.98, -4.12], "O63": [4.22, 1.42, 0.91], "O182": [3.86, -1.83, 2.05], "O229": [-3.51, 0.27, 3.55], "In34": [-1.4, 3.73, -2.93], "Hf171": [3.03, -0.95, 4.13], "O137": [-1.95, 3.16, 3.63], "Zn55": [4.96, -0.22, 1.71], "O210": [-4.38, 2.38, 2.47], "Zn42": [3.1, -3.93, -3.81]}, "top, those over 0.1 Å from the start": {"H262": [0.0, 0.0, 0.0], "H261": [-0.77, 0.22, 0.2], "O82": [1.33, -0.9, -0.31], "In33": [-0.89, 1.02, -1.63], "In21": [-0.02, -2.25, 0.54], "O259": [1.47, 1.92, 0.51], "Zn60": [0.44, 1.24, 2.17], "O72": [-1.39, 0.89, 2.32], "Ga20": [1.07, -1.84, -2.48], "O227": [-0.18, -3.02, -1.34], "O251": [-2.65, -1.45, -1.37], "O109": [2.12, 0.4, 2.75], "O237": [1.57, -3.32, 1.2], "O209": [-2.17, 1.7, -3.03], "O218": [2.84, -2.41, -1.94], "Hf147": [2.87, 2.39, 2.04], "In30": [0.99, 1.01, -4.16], "Hf171": [2.95, -0.86, 4.06]}, "end, those over 0.1 Å from the start": {"H262": [-0.21, 0.1, 0.09], "H261": [-0.93, 0.19, 0.34], "O82": [1.38, -0.99, -0.48], "In33": [-0.89, 1.02, -1.67], "In21": [0.0, -2.22, 0.51], "O259": [1.45, 1.87, 0.51], "Zn60": [0.43, 1.22, 2.2], "O72": [-1.41, 0.9, 2.31], "Ga20": [1.11, -1.84, -2.44], "O227": [-0.21, -3.04, -1.33], "O251": [-2.64, -1.45, -1.36], "O109": [2.11, 0.37, 2.74], "In15": [3.1, -2.28, 0.06], "O237": [1.57, -3.31, 1.18], "O209": [-2.18, 1.72, -3.04], "O218": [2.92, -2.5, -1.99], "Hf147": [2.86, 2.37, 2.03], "In30": [1.0, 1.01, -4.17], "Hf171": [2.95, -0.87, 4.07]}}, "other_routes_in_r²SCAN": ["Its top lies 0.34 eV under the given one's, and in it O251–H261 also forms and H261–H262 doesn't change as named."], "run_times": ["r²SCAN relaxation in our DFT code (260 atoms): 135 s on 16 vCPUs (AMD EPYC).", "r²SCAN single point with a search for lower states in our DFT code, 4 runs (260 to 261 atoms): 179 to 818 s each on 32 vCPUs (AMD EPYC, Intel Xeon).", "sketches of the reaction's routes from a model of springs: 5 s on 2 vCPUs (AMD EPYC).", "searches for saddles and their ends with a learned potential, and not DFT (261 atoms): 78 s on one shared H100.", "r²SCAN single point in our DFT code, 4 runs (261 atoms): 70 to 147 s each on 16 vCPUs (AMD EPYC, Intel Xeon).", "r²SCAN relaxation of a reaction's end in our DFT code, 8 runs (261 atoms): 130 to 349 s each on 16 vCPUs (AMD EPYC, Intel Xeon).", "r²SCAN elastic band in our DFT code, 2 runs (261 atoms): 898 to 1,104 s each on 32 vCPUs (AMD EPYC, Intel Xeon).", "HSE06 relaxation in our DFT code (260 atoms): 35 s on one H200.", "HSE06 single point with a search for lower states in our DFT code (260 atoms): 1,199 s on 32 vCPUs (AMD EPYC).", "HSE06 relaxation of a reaction's end in our DFT code, 2 runs (261 atoms): 22 to 34 s each on one H200.", "HSE06 elastic band in our DFT code (261 atoms): 158 s on one H200.", "HSE06 single point with a search for lower states in our DFT code, 3 runs (261 atoms): 64 to 68 s each on one H200.", "HISS single point with a search for lower states in our DFT code, 3 runs (261 atoms): 79 to 83 s each on one H200.", "HISS single point with a search for lower states in our DFT code (260 atoms): 1,479 s on 32 vCPUs (AMD EPYC).", "r²SCAN displacements of hydrogen in our DFT code, 3 runs (261 atoms): 453 to 547 s each on 16 vCPUs (AMD EPYC)."]}